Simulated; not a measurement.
{"formula": "Sr2PdInO6", "space_group": "P2_1/c", "property": "relaxed structure and formation energy", "method": {"name": "r²SCAN", "program": "dft", "known_error": "On oxides and halides in our tests, it missed measured formation enthalpies by 0.07 eV per atom and volumes by 1% on average. Its competing phases and elements may have used any of our builds. Put on one zero, their energies agreed within 0.13 meV per atom in nine of ten, but about one magnetic run in fifty ended in another state."}, "notes": ["A learned potential took the relaxation's first steps, and DFT finished it. No distortion of lower symmetry was looked for, except any that an order of spins or orbitals brings, so the crystal may be unstable against one.", "The hull is built from a list of measured and predicted phases of these elements, in the same method. Most of those were relaxed by a learned potential and then loosely by DFT, which in a few left the potential's cell as it was.", "In our tests the cohesive energies of 22 transition metals missed by 0.4 eV per atom on average, and a compound carries its elements' errors in proportion.", "The states at the Fermi level are averaged over about 0.1 eV.", "A label such as O1 counts that element's sites, in the structure's order.", "Our list of phases has no other structure of this formula, so none was compared.", "Without a U, r²SCAN can turn an insulating oxide or halide with moments into a metal.", "r²SCAN can give a metal moments that are too large, or that the real one lacks, and can choose the wrong order."], "values": {"formation_energy_eV_per_atom": -1.854, "energy_above_hull_meV_per_atom": 64, "cohesive_energy_eV_per_atom": 4.57, "band_gap_eV": 0.0, "states_at_fermi_level_per_eV_per_atom": 0.54, "unenhanced_sommerfeld_coefficient_mJ_per_K2_per_mol_of_atoms": 1.28, "density_g_per_cm3": 6.24, "volume_Å3_per_atom": 13.1, "magnetic_order": "ferromagnetic", "kind_of_order_is_decided_in_this_method": true, "net_moment_μB_per_formula_unit": 1.0, "dimensions_of_bonding": 3, "is_polar": false, "nearest_neighbours_Å": {"Pd–O": 1.98, "In–O": 2.13, "Sr–O": 2.49}, "neighbours": {"Sr": "10 O at 2.49 to 3.24 Å [2 more O at 3.40 to 3.43 Å]", "Pd": "6 O (4 at 1.98 and 2 at 1.99 Å) [PdO₆ octahedron]", "In": "6 O (2 at 2.13, 2 at 2.14 and 2 at 2.15 Å) [InO₆ octahedron]", "O1": "1 Pd at 1.98 Å, 1 In at 2.15 Å (Pd–O–In 155°) and 3 Sr (1 at 2.51, 1 at 2.74 and 1 at 2.81 Å)", "O2": "1 Pd at 1.99 Å, 1 In at 2.14 Å (Pd–O–In 156°) and 3 Sr (1 at 2.51, 1 at 2.73 and 1 at 2.85 Å)", "O3": "1 Pd at 1.98 Å, 1 In at 2.13 Å (Pd–O–In 156°) and 4 Sr (2 at 2.49 to 2.61 and 2 at 3.18 to 3.24 Å)"}, "shortest_distances_of_other_pairs_Å": {"Sr–Pd": 3.32, "Sr–In": 3.33, "Sr–Sr": 3.97}, "lowest_mixture_of_other_formulas": [{"formula": "Sr7Pd4O15", "space_group": "Pc", "share_of_atoms": 0.578, "formation_energy_eV_per_atom": -1.985, "structure_is_by_analogy": true}, {"formula": "SrIn2O4", "space_group": "Pnma", "share_of_atoms": 0.311, "formation_energy_eV_per_atom": -2.242, "structure_is_from": "the Materials Project"}, {"formula": "Pd2In2O7", "space_group": "Fd-3m", "share_of_atoms": 0.061, "formation_energy_eV_per_atom": -1.183, "structure_is_from": "Alexandria"}, {"formula": "O2", "space_group": "C2/m", "share_of_atoms": 0.05, "formation_energy_eV_per_atom": -0.028, "structure_is_from": "the Materials Project"}], "energy_above_that_mixture_meV_per_atom": 64}, "structure": {"cell": {"a": 5.701, "b": 5.711, "c": 9.833, "beta": 125.1}, "sites": [["Sr", "4e", 0.2418, 0.0368, 0.7494], ["Pd", "2a", 0, 0, 0], ["In", "2d", 0.5, 0, 0.5], ["O", "4e", 0.1621, 0.2216, 0.4608], ["O", "4e", 0.2383, 0.7046, 0.461], ["O", "4e", 0.3146, 0.0142, 0.2405]], "relaxed_in": "r²SCAN", "before_relaxation": {"source": "a calculated one from the Alexandria database", "space_group": "P2_1/c", "cell": {"a": 5.763, "b": 5.82, "c": 9.945, "beta": 125.02}, "sites": [["Sr", "4e", 0.2398, 0.0439, 0.7493], ["Pd", "2a", 0, 0, 0], ["In", "2d", 0.5, 0, 0.5], ["O", "4e", 0.1535, 0.2172, 0.4563], ["O", "4e", 0.2402, 0.701, 0.4576], ["O", "4e", 0.323, 0.0206, 0.2409]]}}, "notes_on_the_results": {"notes": ["Through its 10 O, Sr shares faces with 2 Sr, 2 Pd and 2 In, edges with 4 Sr, 2 Pd and 2 In, and corners with 8 Sr. Through its 6 O, Pd shares faces with 4 Sr, edges with 4 Sr, and corners with 6 In. Through its 6 O, In shares faces with 4 Sr, edges with 4 Sr, and corners with 6 Pd.", "The formation energy is relative to fcc Sr (ferromagnetic in r²SCAN, unlike the real metal; the moments lower that metal by about 8 meV per Sr atom), fcc Pd (ferromagnetic in r²SCAN, unlike the real metal; the moments lower that metal by about 10 meV per Pd atom), tetragonal In and O₂ molecules."]}, "run_times": {"relaxation_and_ground_state": ["The learned potential PET-MAD, first guess at the structure, which DFT may not use (20 atoms): 17 s on 4 vCPUs (AMD EPYC).", "r²SCAN single point, 2 runs (20 atoms): 20 s (36 k-points, spin-polarised) and 20 s (96 k-points, light settings) on 4 vCPUs (AMD EPYC).", "r²SCAN single point, 14 runs (spin-polarised): from 10 s (20 atoms, 96 k-points, light settings) to 49 s (80 atoms, 24 k-points, light settings) on 16 vCPUs (AMD EPYC), summing to 5.7 min.", "r²SCAN relaxation, 5 runs (spin-polarised): from 26 s (20 atoms, 150 k-points, 5 steps) to 1.7 min (40 atoms, 168 k-points, 2 steps) on 16 vCPUs (AMD EPYC), summing to 5.7 min.", "r²SCAN single point with band energies, 2 runs (20 atoms, 336 k-points, spin-polarised): 32 s (bands at 10 k-points) and 63 s (bands at 226 k-points) on 16 vCPUs (AMD EPYC).", "Together these used 3.5 vCPU-hours."]}}